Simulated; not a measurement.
{"formula": "CsRb2Au3", "space_group": "P4/mmm", "property": "band gap", "method": {"name": "HSE06, without phonons or spin–orbit coupling, but for the values that name the coupling", "program": "dft", "known_error": "In our tests on 27 semiconductors to which it gave under 1 eV, HSE06 missed the measured gap by 0.2 eV on average."}, "notes": ["The change that spin–orbit coupling makes to the gap is from HSE06 made self-consistent with it."], "structure": {"cell": {"a": 4.156, "c": 12.449}, "sites": [["Cs", "1a", 0, 0, 0], ["Rb", "2g", 0, 0, 0.338], ["Au", "1d", 0.5, 0.5, 0.5], ["Au", "2h", 0.5, 0.5, 0.1791]], "relaxed_in": "r²SCAN", "starting_structure": "a calculated one from the Alexandria database"}, "values": {"band_gap_eV": 0.58, "gap_type": "indirect", "valence_top_at": "A", "conduction_bottom_at": "X", "least_direct_gap_eV": 1.74, "least_direct_gap_at": "A", "band_gap_with_spin_orbit_eV": 0.55, "least_direct_gap_with_spin_orbit_eV": 1.34}, "ground_state": {"method": "r²SCAN", "program": "dft", "energy_above_hull_meV_per_atom": 19, "band_gap_eV": 0.77, "band_gap_with_spin_orbit_eV": 0.74, "magnetic_order": "none"}, "run_times": {"this_property": ["HSE06 single point with band energies, 2 runs (6 atoms): 6 s (16 k-points, bands at 1 k-point) and 31 s (147 k-points, bands at 4 k-points) on 16 vCPUs (Intel Xeon).", "HSE06+SOC single point with band energies (6 atoms, 16 k-points, bands at 1 k-point): 16 s on 16 vCPUs (Intel Xeon).", "Together these used 14 vCPU-minutes."]}}